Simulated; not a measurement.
{"formula": "Fe6GaAl5", "space_group": "Cmmm", "property": "plasma frequency and Fermi velocity", "method": {"name": "r²SCAN", "program": "The DFT code and BoltzTraP2 26.3.1", "known_error": "In our tests on 28 metals, its plasma frequencies missed the measured ones by 13% in the median and were mostly too high, most of all in the magnets Fe and FeSn, at 1.7 and 2.6 times the measured."}, "notes": ["BoltzTraP2 interpolated the bands from 605 irreducible k-points. The sums over the Fermi surface are at 300 K, without spin–orbit coupling. The plasma frequency is Drude's, unscreened. All electrons are taken to have one mean free path λ, which isn't calculated. Correlations that make electrons heavier are left out.", "These are the figures of the magnetic order that is given, and can change much with that order.", "The remaining notes are on the crystal's structure and ground state.", "r²SCAN can give a metal moments that are too large, or that the real one lacks, and can choose the wrong order."], "caution": "The crystal's structure or ground state is in some doubt; see the notes after the results.", "values": {"plasma_frequency_eV": 1.98, "rms_fermi_velocity_1e5_m_per_s": 2.98, "resistivity_times_mean_free_path_1e-16_ohm_m2": 41.6, "lowest_plasma_frequency_eV": 1.86, "highest_plasma_frequency_eV": 2.06, "resistivity_times_mean_free_path_along_best_axis_1e-16_ohm_m2": 38.0, "resistivity_times_mean_free_path_along_worst_axis_1e-16_ohm_m2": 48.4}, "structure": {"cell": {"a": 3.703, "b": 11.1, "c": 7.463}, "sites": [["Fe", "4k", 0, 0, 0.2507], ["Fe", "8n", 0, 0.3328, 0.2502], ["Ga", "2b", 0.5, 0, 0], ["Al", "2c", 0.5, 0, 0.5], ["Al", "4i", 0, 0.1657, 0], ["Al", "4j", 0, 0.1664, 0.5]], "relaxed_in": "r²SCAN", "starting_structure": "a calculated one from the Alexandria database"}, "ground_state": {"method": "r²SCAN", "program": "dft", "energy_above_hull_meV_per_atom": 0, "magnetic_order": "antiferromagnetic"}, "notes_on_the_results": {"notes": ["The plasma frequency is 2.06 eV along b, 2.02 along a and 1.86 along c, with a root mean square of 1.98.", "The resistivity times λ is 38.0 × 10⁻¹⁶ Ω m² along a, 39.8 along b and 48.4 along c, with a harmonic mean of 41.6.", "The remaining notes are on the crystal's structure and ground state.", "The crystal's relaxation moved far from the starting structure."]}, "run_times": {"this_property": ["r²SCAN single point with band energies, 5 runs (12 atoms, 600 k-points, spin-polarised): from 20 s (bands at 102 k-points) to 41 s (bands at 320 k-points) on 16 vCPUs (AMD EPYC), summing to 2.5 min.", "BoltzTraP2, band interpolation and Boltzmann transport, 3 runs (12 atoms, 14 bands): from 3 s (102 irreducible k-points) to 6 s (605 irreducible k-points) on 4 vCPUs (Intel Xeon), summing to 12 s.", "Together these used 41 vCPU-minutes."]}}